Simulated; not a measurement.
{"property": "core-level binding energies and their shifts (XPS)", "surface": "bare TiN(100)", "species": "SnCl4 (tin tetrachloride), adsorbed whole. 4 of its Cl are each bonded to 1 Ti of the surface.", "structure_from": "r²SCAN+rVV10 in our DFT code relaxed it, after a search with a learned potential. It's the lowest structure found in which the adsorbate stays whole, and its reactions, which may lead lower, weren't searched for. In that functional it lies at -5.28 eV from the clean slab and the free adsorbate.", "series": ["Core levels after adsorption of the compounds MCl4 on bare TiN(100), changing the central atom M", "Core levels after adsorption of SnCl4 on the metals, nitrides and oxides that meet in selective deposition, changing the surface"], "slab": "The slab was cut from the bulk crystal, with 4 atomic layers. The lowest 2 are held at the bulk's places. Here its cell has 52 Ti, 52 N, Sn and 4 Cl in all, on 1.16 nm², which makes 0.86 of the added species per nm².", "definition": "A binding energy is the energy that takes one electron out of that atom's core shell, with the other electrons relaxed and the nuclei held, as in the main line of an X-ray photoelectron spectrum (XPS). It counts from the Fermi level. For a shift from a gas, the clean face's work function is added. A shift is this line less the other, so that a positive one is a higher binding energy. Its initial-state part is the change in the depth of the shell's Kohn–Sham level without a hole, and its final-state part is the rest, which is negative where the hole is better screened. Satellites, multiplets and vibrations are left out.", "method": "Plane-wave PAW DFT in VASP 6.6.1, in r²SCAN, RPBE and PBEsol, all on that one structure, with a cutoff of 450 eV, real-space projectors, Gaussian smearing of 0.15 eV, a Γ-centred 3×3 mesh, and the Coulomb kernel cut off across the vacuum. The PAW files are Ti_sv, N_GW, Sn_d and Cl_GW. Each energy is the difference of two self-consistent total energies, with and without the hole (ΔSCF). The hole is spherical and has no spin, and the rest of the core is frozen. The runs have no spin. The electron goes to the Fermi level. Our own classical correction, for a charge and its mirror image with the calculated dipole, takes out the repulsion of the hole's periodic images. Charges are Bader's, from critic2, and count the hole's own. They're only a rough guide to a shift, since a hole makes its atom's basin swell, and the border between two atoms of one element moves easily. So a species' gain of Bader electrons overstates what the hole draws from the slab, most of all where its atom is bonded to the surface. A bond here is a distance within about 0.4 Å of the sum of two covalent radii.", "scale": "The calculation gives only differences, so each functional is made to match one measured line of each element, which no shift depends on: Sn 3d5/2 at 484.9 eV from the Fermi level in white tin (as given by the X-Ray Data Booklet); Cl 2p3/2 at 207.39 eV in HCl gas (as given by Beach, 1985); Ti 2p3/2 at 453.8 eV from the Fermi level in titanium (as given by the X-Ray Data Booklet); N 1s at 405.52 eV in NH3 gas (as given by Jana and Herbert, 2023).", "known_errors": "Our lab check was on faces of metals, clean and with atoms or small molecules. r²SCAN missed 19 measured shifts of the substrate's own top atoms by 0.07 eV on average, or 20% of their mean size (RPBE by 0.06 eV and PBEsol by 0.06 eV), and by 0.1 at most, and had the right sign in 15 of the 15 of 0.2 eV or more. It missed 34 binding energies by 0.20 eV on average, or 0.05% (RPBE by 0.26 eV and PBEsol by 0.27 eV), and by 0.7 at most. In a change of those from one species or surface to another it missed by 0.29 eV, or 23% of the changes' mean size. That met our own marks. It had no case like this one, with such a species on this sort of substrate, so these values' errors may be larger. The scale of Sn and Ti is set in a metallic crystal, and carries over to other materials less well. On such scales r²SCAN's binding energies of gases were off from measurements by -0.1 to +0.1 eV for Sn, -1.2 to -0.3 eV for Ti, -1.1 to -0.3 eV for Cr, +0.3 to +0.4 eV for Fe and +0.2 to +0.9 eV for Co (at most 0.3%), and no other element was tested. A distance between such a line and another element's has that error too, and shifts between like compounds should be surer. On the molecules by which we chose the PAW files, r²SCAN's shifts differed on average from those of all-electron PySCF, whose whole core relaxes, by 0.03 eV for Sn (1%; 5 molecules; 0.17 eV in the final-state part alone), 0.09 eV for Cl (3%; 7 molecules; 0.03 eV in the final-state part alone), 0.09 eV for Ti (3%; 3 molecules; 0.10 eV in the final-state part alone) and 0.04 eV for N (1%; 8 molecules; 0.02 eV in the final-state part alone). In tests on Al, Cu or Ru, a line moved by 0.02 eV on average and 0.07 at most with the holes twice as far apart, at the same coverage (6 holes, in PBEsol); by 0.01 eV on average and 0.02 at most with a finer k-mesh (6 holes, in PBEsol); by 0.04 eV on average and 0.14 at most with a cutoff of 600 eV and exact projectors (6 holes, in r²SCAN). At the top of a tall species the holes' distance moved one by 0.11 eV. No thicker slab of a metal was tested. No shift of a surface species from a free molecule was checked against measurements, and such a one also has the error of the face's vacuum level. The lines are for this coverage, and include the field of the species in the other cells. In three PBEsol tests outside metals, a quarter of the coverage moved a line by 0.14 to 0.37 eV, or 14 to 27% of the species' change to the vacuum level. A line also depends on its structure: bonds 0.02 Å shorter moved one molecule's Hf 4f by 0.22 eV.", "substrate": {"about": "Its own lines are of a hole in a supercell of 128 atoms of the bulk crystal, at the slab's calculated lattice. The scales' crystals have lattices of their own, so even a pure metal's line can differ a little from the one that sets its scale.", "binding_energy_eV": {"Ti 2p3/2": {"r²SCAN": 454.73, "RPBE": 454.75, "PBEsol": 454.76}, "N 1s": {"r²SCAN": 397.22, "RPBE": 397.22, "PBEsol": 397.43}}, "clean_face's_work_function_eV": {"r²SCAN": 2.71, "RPBE": 2.63, "PBEsol": 2.91}, "work_function_with_the_species_in_r²SCAN_eV": 3.85}, "lines": [{"line": "Sn 3d5/2", "atom": "Sn1", "which_is": "Sn in SnCl4, bonded to 4 Cl", "atoms_like_it_with_itself": 1, "bond_lengths_ang": {"Cl": [2.64, 2.64, 2.64, 2.64]}, "height_over_the_clean_face's_outermost_heavy_atom_ang": 3.6, "binding_energy_eV": {"r²SCAN": 487.01, "RPBE": 486.8, "PBEsol": 486.73}, "shifts": [{"from": "free SnCl4's Sn bonded to 4 Cl", "eV": {"r²SCAN": -5.28, "RPBE": -5.25, "PBEsol": -5.08}, "initial-state_part_in_r²SCAN_eV": -2.9, "final-state_part_in_r²SCAN_eV": -2.38}], "in_r²SCAN": {"bader_charge_without_and_with_the_hole_e": [1.26, 1.21], "species'_gain_of_bader_electrons_with_the_hole": 0.87, "correction_for_the_hole's_images_already_included_eV": 0.0}}, {"line": "Cl 2p3/2", "atom": "Cl2", "which_is": "Cl in SnCl4, bonded to Sn, and to Ti of the surface", "atoms_like_it_with_itself": 4, "bond_lengths_ang": {"Sn": [2.64], "surface Ti": [2.51]}, "height_over_the_clean_face's_outermost_heavy_atom_ang": 2.5, "binding_energy_eV": {"r²SCAN": 198.95, "RPBE": 198.88, "PBEsol": 198.86}, "shifts": [{"from": "free SnCl4's Cl bonded to Sn", "eV": {"r²SCAN": -4.62, "RPBE": -4.65, "PBEsol": -4.5}, "initial-state_part_in_r²SCAN_eV": -2.54, "final-state_part_in_r²SCAN_eV": -2.08}], "in_r²SCAN": {"bader_charge_without_and_with_the_hole_e": [-0.69, -0.03], "species'_gain_of_bader_electrons_with_the_hole": 0.42, "correction_for_the_hole's_images_already_included_eV": -0.05}}, {"line": "Ti 2p3/2", "atom": "Ti3", "which_is": "surface Ti bonded to 5 N, and to Cl of the species", "atoms_like_it_with_itself": 4, "bond_lengths_ang": {"N": [2.1, 2.12, 2.12, 2.13, 2.13], "species Cl": [2.51]}, "height_over_the_clean_face's_outermost_heavy_atom_ang": 0.0, "binding_energy_eV": {"r²SCAN": 455.01, "RPBE": 454.99, "PBEsol": 454.99}, "shifts": [{"from": "the substrate's own line", "eV": {"r²SCAN": 0.28, "RPBE": 0.23, "PBEsol": 0.23}, "initial-state_part_in_r²SCAN_eV": 0.38, "final-state_part_in_r²SCAN_eV": -0.1}], "in_r²SCAN": {"bader_charge_without_and_with_the_hole_e": [1.88, 1.5], "correction_for_the_hole's_images_already_included_eV": 0.0}}], "agreement_of_the_functionals": {"shifts_whose_sign_they_agree_on": 3, "shifts_whose_sign_they_disagree_on": 0, "their_mean_span": "0.13 eV, or 4% of the shifts' mean size"}, "clean_face's_top_atoms'_binding_energies_in_r²SCAN_eV": ["Ti bonded to 5 N, 0.2 Å deep: 454.80", "Ti bonded to 6 N, 2.2 Å deep: 454.55"], "structure": {"about": "In Å, with z along the outward normal. The atoms with lines are numbered, and the rest of the species and the slab's nearest atoms follow.", "cell_ang": [[10.77, 0.0, 0.0], [0.0, 10.77, 0.0], [0.0, 0.0, 20.0]], "atoms": ["Sn1 0.00 0.00 0.00", "Cl2 -2.36 -0.47 -1.10", "Ti3 0.41 -2.08 -3.59", "Cl 0.47 -2.36 -1.10", "Cl 2.36 0.47 -1.10", "Cl -0.47 2.36 -1.10", "N 0.41 -2.07 -5.69", "N 0.00 0.00 -3.56", "N -1.67 -2.50 -3.63", "N 0.83 -4.16 -3.62", "N 2.50 -1.67 -3.63", "Ti -2.08 -0.41 -3.59", "Ti -0.42 2.08 -3.59", "Ti 2.08 0.42 -3.59", "Ti 0.00 0.00 -5.67", "Ti -1.24 -4.56 -3.72", "Ti -1.64 -2.46 -5.72", "Ti 0.82 -4.12 -5.73", "Ti 2.46 -1.64 -5.72", "Ti 2.90 -3.73 -3.72", "N 4.16 0.83 -3.62", "N -0.83 -6.61 -3.62", "N -4.17 -0.83 -3.62", "N 1.67 2.50 -3.63", "N -2.50 1.67 -3.63"]}, "run_times": ["the ground state of a slab in VASP, in PBEsol and then RPBE and then r²SCAN (109 atoms): 3,001 s on 16 vCPUs (Intel Xeon).", "a core hole of a slab in VASP, in PBEsol and then RPBE and then r²SCAN, 3 runs (109 atoms): 1,942 to 2,833 s each on 16 vCPUs (AMD EPYC, Intel Xeon)."]}